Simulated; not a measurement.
{"formula": "LaPd2P2", "space_group": "I4/mmm", "property": "relaxed structure and formation energy", "method": {"name": "r²SCAN", "program": "dft", "known_error": "On compounds other than oxides and halides in our tests, it missed measured formation enthalpies by 0.06 eV per atom and volumes by 1.6% on average. Its competing phases and elements may have used one too. Put on one zero, their energies agreed within 0.13 meV per atom in nine of ten, but about one magnetic run in fifty ended in another state."}, "notes": ["A learned potential took the relaxation's first steps, and DFT finished it. No distortion of lower symmetry was looked for, except any that an order of spins or orbitals brings, so the crystal may be unstable against one.", "The hull is built from a list of measured and predicted phases of these elements, in the same method. Most of those were relaxed by a learned potential and then loosely by DFT, which in a few left the potential's cell as it was.", "In our tests the cohesive energies of 22 transition metals missed by 0.4 eV per atom on average, and a compound carries its elements' errors in proportion.", "The states at the Fermi level are averaged over about 0.1 eV.", "The formation energy is relative to double hcp La, fcc Pd (ferromagnetic in r²SCAN, unlike the real metal; the moments lower that metal by about 10 meV per Pd atom) and black P (measured enthalpies usually start from red P or else from white P, which lies higher).", "The relaxed crystal is itself among the listed phases, one from the Materials Project."], "caution": "Some of these results are doubtful; see the notes after them.", "values": {"formation_energy_eV_per_atom": -1.089, "energy_above_hull_meV_per_atom": 17, "cohesive_energy_eV_per_atom": 4.87, "band_gap_eV": 0.0, "states_at_fermi_level_per_eV_per_atom": 0.29, "unenhanced_sommerfeld_coefficient_mJ_per_K2_per_mol_of_atoms": 0.68, "density_g_per_cm3": 7.79, "volume_Å3_per_atom": 17.64, "magnetic_order": "none", "dimensions_of_bonding": 3, "is_polar": false, "nearest_neighbours_Å": {"P–P": 2.25, "Pd–P": 2.51, "La–P": 3.19}, "neighbours": {"La": "8 P at 3.19 Å and 8 Pd at 3.26 Å [2 more P at 3.84 Å]", "Pd": "4 P at 2.51 Å, 4 Pd at 2.98 Å and 4 La at 3.26 Å [PdP₄ tetrahedron, angles 107 to 115°]", "P": "1 P at 2.25 Å, 4 Pd at 2.51 Å and 4 La at 3.19 Å"}, "lowest_mixture_of_other_formulas": [{"formula": "La2Pd4P3", "space_group": "I-4m2", "share_of_atoms": 0.771, "formation_energy_eV_per_atom": -1.188, "structure_is_by_analogy": true}, {"formula": "PdP2", "space_group": "C2/c", "share_of_atoms": 0.171, "formation_energy_eV_per_atom": -0.497, "structure_is_from": "the Materials Project"}, {"formula": "LaP", "space_group": "Fm-3m", "share_of_atoms": 0.057, "formation_energy_eV_per_atom": -1.823, "structure_is_from": "the Materials Project"}], "energy_above_that_mixture_meV_per_atom": 17}, "structure": {"cell": {"a": 4.215, "c": 9.926}, "sites": [["La", "2a", 0, 0, 0], ["Pd", "4d", 0, 0.5, 0.25], ["P", "4e", 0, 0, 0.3865]], "relaxed_in": "r²SCAN", "before_relaxation": {"source": "a calculated one from the Materials Project", "space_group": "I4/mmm", "cell": {"a": 4.212, "c": 9.933}, "sites": [["La", "2a", 0, 0, 0], ["Pd", "4d", 0, 0.5, 0.25], ["P", "4e", 0, 0, 0.3869]]}}, "notes_on_the_results": {"notes": ["Through its 8 P, La shares faces with 4 La, edges with 4 La and 8 Pd, and corners with 16 Pd. Through its 4 P, Pd shares edges with 4 La and 4 Pd, and corners with 8 La and 4 Pd (Pd–P–Pd 115°).", "Learned potentials relaxed some other structures of this formula and put them higher, and DFT didn't calculate them, so one may still be lower. The nearest is in space group P4/nmm, and is estimated to lie about 20 meV per atom higher.", "No lower state came from starting with parallel spins."]}, "run_times": {"relaxation_and_ground_state": ["The learned potential PET-MAD, first guess at the structure, which DFT may not use (5 atoms): 12 s on 4 vCPUs (Intel Xeon).", "r²SCAN single point, 5 runs (5 atoms): from 4 s (128 k-points, spin-polarised) to 8 s (400 k-points, spin-polarised, light settings) on 4 vCPUs, summing to 25 s.", "r²SCAN relaxation (5 atoms, 512 k-points, 7 steps): 4 s on 16 vCPUs (AMD EPYC).", "r²SCAN single point with band energies (5 atoms, 512 k-points, bands at 210 k-points): 18 s on 4 vCPUs (Intel Xeon Platinum 8488C).", "Together these used 4.7 vCPU-minutes."]}}